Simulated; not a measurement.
{"formula": "Cs2Er2NpSe6", "space_group": "C2/m", "property": "magnetic ground state among collinear orders", "method": {"name": "r²SCAN+rVV10", "program": "our DFT code", "known_error": "On compounds of Ce, Yb and the actinides in our tests, it told rightly whether a magnet has a net moment or is an antiferromagnet in 29 of 41, and gave moments to 30 of 43 that have no magnetic order."}, "notes": ["The moments are spins alone, and a site's is that within a sphere whose radius is about 0.4 of its atom's shortest bond.", "A label such as Se1 counts that element's sites, in the structure's order.", "Er is calculated as trivalent, with its 4f electrons held in the core, so their moment and levels are left out. Its PAW file is pslibrary's, regenerated with an added f projector that was set by agreement with VASP.", "A partly filled 5f shell has several states in r²SCAN, and a calculation can end in one that is up to 0.1 eV per atom above the lowest, with another gap and another ranking of the magnetic orders.", "The moments on neptunium are the spins alone, without the orbital moment, which opposes the spin and is usually as large or larger. The real moments on neptunium, and their order, may be quite different, or they may vanish.", "r²SCAN puts the filled 5f levels of neptunium too high and the empty ones too low, so the real gap may be much wider than r²SCAN's.", "The nearest spins form triangles, whose three spins can't all be opposed. So a non-collinear order, which this search leaves out, may be lower."], "caution": "Some of these results are doubtful; see the notes after them.", "structure": {"cell": {"a": 7.123, "b": 12.354, "c": 8.814, "beta": 105.87}, "sites": [["Cs", "4g", 0, 0.1678, 0], ["Er", "4h", 0, 0.3332, 0.5], ["Np", "2c", 0, 0, 0.5], ["Se", "4i", 0.2714, 0, 0.3172], ["Se", "8j", 0.2283, 0.1658, 0.683]], "relaxed_in": "r²SCAN+rVV10", "starting_structure": "a calculated one from the Alexandria database"}, "values": {"magnetic_order_without_4f_moments": "antiferromagnetic", "kind_of_order_is_decided_in_this_method": true, "net_moment_without_4f_moments_μB_per_formula_unit": 0.0, "site_moments_without_4f_moments_μB": {"Np": [3.05, -3.05], "Se1": [0.03, -0.03], "Se2": [0.03, -0.03]}, "list_of_orders": [{"order": "the ground state's order (spins opposed in 2/3 of the Np–Np pairs at 7.13 Å and none at 8.81 Å)", "energy_meV_per_magnetic_atom": -1.2}, {"order": "spins opposed in 2/3 of the Np–Np pairs at 7.13 Å and all at 8.81 Å", "energy_meV_per_magnetic_atom": -1.2}, {"order": "parallel spins", "energy_meV_per_magnetic_atom": 0}, {"order": "spins opposed in none of the Np–Np pairs at 7.13 Å and all at 8.81 Å", "energy_meV_per_magnetic_atom": 0.1}]}, "ground_state": {"method": "r²SCAN+rVV10", "program": "our DFT code", "energy_above_hull_meV_per_atom": 0}, "notes_on_the_results": {"notes": ["By their coarse meshes of k-points, the list's energies can be several meV off.", "Spins are opposed in 2/3 of the Np–Np pairs at 7.13 Å and in none at 8.81 Å. The spins form alternating (010) layers, 6.2 Å apart. With its spins parallel, the net moment is 3.00 μB per formula unit, which counts the spin outside the spheres too. The spins lie 7.1 Å or more apart and hardly couple, so they would be paramagnetic at all but the lowest temperatures.", "This is the lowest state found from six collinear starts. The list's distances and energies, per Np, are from rougher runs with fewer k-points, on the structure relaxed from parallel spins. With the full k-points, and relaxed only where that promised a gain, this state lies 1.0 meV per Np below parallel spins. Relaxing this order promised next to no gain, so its structure is the one to which the parallel start relaxed.", "Its bands and formation energy have no values with spin–orbit coupling, since VASP, which has to add it for this crystal, doesn't find our DFT code's gap, or its lack of one."]}}